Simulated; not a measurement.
{"formula": "Pb2VO2(SeO3)2Cl", "space_group": "P2_1", "property": "an insulator's gap by GW with its levels iterated, and r²SCAN's screening held", "method": {"name": "evGW₀, starting from the crystal as relaxed in r²SCAN", "program": "VASP 6.6.1; our DFT code", "as_run": ["evGW₀, by VASP on top of our DFT code's G₀W₀, on the structure that r²SCAN relaxed in our DFT code, without spin–orbit coupling or phonons. The levels in G are iterated, while the orbitals and the screening stay r²SCAN's."], "by_quantity": ["band gap, least direct gap: evGW₀"], "in_general": "The quasiparticle levels are put back into the Green's function until they reproduce themselves, while the orbitals and the screening stay r²SCAN's. That suits s and p semiconductors, and fails where r²SCAN's bands are poor. Spin–orbit coupling and phonons are left out. On nine simple solids it missed measured gaps, with phonons' effect removed, by 0.1 eV on average and 0.4 at worst. Those tests extrapolated the basis, where this calculation takes our DFT code's correction for it, and their errors needn't hold where compact d or f levels form a band edge. Our DFT code calculates the first step and VASP the further cycles. Our own scripts extrapolate the first step in k-points, apply our DFT code's correction for the incomplete basis, add the cycles' change, and interpolate onto denser bands."}, "notes": ["evGW₀, by VASP on top of our DFT code's G₀W₀, on the structure that r²SCAN relaxed in our DFT code, without spin–orbit coupling or phonons. The levels in G are iterated, while the orbitals and the screening stay r²SCAN's."], "caution": "Some of these results are doubtful; see the notes after them.", "values": {"band_gap_by_evGW₀_in_eV": 3.5, "least_direct_gap_by_evGW₀_in_eV": 3.54}, "structure": {"cell": {"a": 8.404, "b": 5.297, "c": 10.774, "beta": 112.11}, "sites": [["Pb", "2a", 0.1771, 0, 0.1862], ["Pb", "2a", 0.2982, 0.4585, 0.5028], ["V", "2a", 0.3517, 0.4724, 0.94], ["Se", "2a", 0.1265, 0.963, 0.8052], ["Se", "2a", 0.4897, 0.4534, 0.2737], ["Cl", "2a", 0.1212, 0.9408, 0.4424], ["O", "2a", 0.0864, 0.4136, 0.2555], ["O", "2a", 0.1352, 0.2333, 0.8939], ["O", "2a", 0.1843, 0.7366, 0.934], ["O", "2a", 0.3268, 0.3848, 0.127], ["O", "2a", 0.3341, 0.5108, 0.7862], ["O", "2a", 0.4188, 0.709, 0.334], ["O", "2a", 0.4409, 0.2278, 0.3698], ["O", "2a", 0.4734, 0.1547, 0.969]], "relaxed_in": "r²SCAN", "starting_structure": "a measured one from the Crystallography Open Database"}, "notes_on_the_results": {"notes": ["Band gap by evGW₀: 3.50 eV, indirect, from a point near k = (0, 0.33, 0.5) to Γ. The least direct gap is 3.54 eV, at the zone-boundary point k = (0, 0, 0.5). Other k-points, in another valley or along a flat band, lie so near an edge in energy that whether the gap is direct is too close to tell. Taken at face value, the valence band is 0.01 eV lower at a point near k = (0, 0.33, 0) than at a point near k = (0, 0.33, 0.5), and the conduction band is 0.01 eV higher at the zone-boundary point k = (0, 0, 0.5) than at Γ. Here k is in the reciprocal axes of the conventional cell.", "Between the two edge states r²SCAN gives a gap of 1.60 eV, one step of GW from it gives 3.03 and evGW₀ gives 3.50.", "One step keeps only the share Z of the correction, 0.77 at the top and 0.72 at the bottom.", "Convergence: the first step is our DFT code's, extrapolated in its k-mesh, and with that program's own correction for its incomplete basis, which VASP's cycles lack. What the cycles add to it is VASP's, on 4 k-points with the screening cut off at 100 eV. The numerical error is about ±0.29 eV, its largest part from the first step. That error's share from the basis isn't measured for this crystal, but is taken as 40% of G₀W₀'s correction for it, and at least 0.25 eV, with more for the cycles.", "The compact d levels of V converge very slowly with the basis in GW, so where they form a band edge, the gap rests on our DFT code's correction for that basis, and may be off by a few tenths of an eV. But its accuracy isn't established for V, where the error may be larger. Spin–orbit coupling changes r²SCAN's gap by under 0.02 eV, which isn't included."], "on_the_method": {"caveats": ["The compact d levels of V converge very slowly with the basis in GW, so where they form a band edge, the gap rests on our DFT code's correction for that basis, and may be off by a few tenths of an eV. But its accuracy isn't established for V, where the error may be larger.", "The numerical error is about ±0.29 eV, its largest part from the first step. That error's share from the basis isn't measured for this crystal, but is taken as 40% of G₀W₀'s correction for it, and at least 0.25 eV, with more for the cycles."], "uncertainty_of_the_calculation": {"band gap": "0.29 eV"}}}, "run_times": {"this_calculation": ["Our DFT code, G₀W₀@r²SCAN quasiparticle energies with their ground state (28 atoms, 9 k-points, 1,137 bands, 100 eV screening cutoff): 49 s on 16 vCPUs (Intel Xeon).", "Our DFT code, G₀W₀@r²SCAN quasiparticle energies with their ground state (28 atoms, 18 k-points, 1,137 bands, 100 eV screening cutoff): 38 s on 60 vCPUs (Intel Xeon).", "Our DFT code, G₀W₀@r²SCAN quasiparticle energies without the basis correction, with their ground state (28 atoms, 18 k-points, 1,137 bands, 100 eV screening cutoff): 3.4 min on 16 vCPUs (Intel Xeon).", "Our DFT code, G₀W₀@r²SCAN quasiparticle energies with the basis correction, with their ground state (28 atoms, 18 k-points, 699 bands, 100 eV screening cutoff): 2.9 min on 16 vCPUs (Intel Xeon).", "Our DFT code, r²SCAN single point with band energies, 3 runs (28 atoms, 24 k-points): from 21 s (bands at 1 k-point) to 32 s (bands at 6 k-points) on 4 vCPUs (AMD EPYC), summing to 82 s.", "Our DFT code, r²SCAN+SOC single point with band energies (28 atoms, 24 k-points, with a search for the band edges over many further k-points): 44 s on 16 vCPUs (AMD EPYC)."]}}